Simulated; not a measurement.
{"formula": "Tl4TeSe", "space_group": "P2_1/m", "property": "refractive index and optical absorption", "method": {"name": "r²SCAN+rVV10 by independent particles, moved to HSE06's gap, without excitons, local fields, phonons or spin–orbit coupling", "program": "dft", "known_error": "In our tests on 54 crystals with direct gaps over 1.2 eV, it missed the refractive index measured below the gap by 3% on average, while Abbe numbers were about a quarter too high, and absorption near the edge was often only half the measured."}, "notes": ["If p, d or f levels of Tl and Te form a band edge, spin–orbit coupling mixes them, which can brighten a weak or forbidden transition, though not one that parity forbids, and can shrink the spread between polarisations.", "Coordinates of k are in the reciprocal axes of the conventional cell.", "The remaining notes are on the crystal's structure and ground state.", "Without spin–orbit coupling, a narrow gap in r²SCAN+rVV10 of a compound of Sb, Te, Hg or Tl can be too wide as well as too narrow.", "With spin–orbit coupling a gap in r²SCAN+rVV10 is usually too narrow, so it needn't be nearer the real one than the gap without."], "caution": "Some of these results are doubtful; see the notes after them.", "structure": {"cell": {"a": 6.187, "b": 6.893, "c": 8.848, "beta": 94.53}, "sites": [["Tl", "2e", 0.1652, 0.25, 0.0631], ["Tl", "2e", 0.82, 0.25, 0.6116], ["Tl", "4f", 0.3101, 0.5055, 0.7517], ["Te", "2e", 0.3238, 0.25, 0.41], ["Se", "2e", 0.6467, 0.25, 0.9215]], "relaxed_in": "r²SCAN+rVV10", "starting_structure": "a calculated one from the Alexandria database"}, "values": {"refractive_index_at_long_wavelengths": 3.99, "electronic_permittivity": 15.9, "refractive_index_at_589_nm": 4.77, "refractive_index_at_589_nm_by_polarisation": {"perpendicular to the bc plane": 4.32, "along b": 4.92, "along c": 5.08}, "birefringence_at_long_wavelengths": 0.431, "birefringence_at_589_nm": 0.766, "abbe_number": null, "onset_of_direct_absorption_at_1_per_μm_eV": 1.16, "onset_above_band_gap_eV": 0.5, "onset_of_direct_absorption_at_10_per_μm_eV": 1.5, "direct_absorption_at_589_nm_per_μm": 42, "efficiency_of_an_ideal_solar_cell_0.5_μm_thick_by_direct_absorption_percent": 14.8}, "ground_state": {"method": "r²SCAN+rVV10", "program": "dft", "energy_above_hull_meV_per_atom": 24, "magnetic_order": "none"}, "notes_on_the_results": {"notes": ["Every transition is moved up by 0.13 eV, which makes the least direct gap 1.02 eV, as in HSE06. The band gap in HSE06 is 0.66 eV, and without phonons nothing is absorbed between the two.", "The transition across r²SCAN+rVV10's least direct gap, at a point near k = (0.45, 0, 0.11), is weak: its Kane energy 2|p|²/m is 0.08 eV, as a mean over polarisations. The first transition at that point whose mean Kane energy is 1 eV or more lies 0.87 eV higher.", "Some polarisation reaches 1 per μm at 1.15 eV, and at 1.29 eV all of them do, a spread of 0.15 eV. The first polarisation lies at 16° from a and the last along b, 90° apart.", "Up to 8 eV, the mean ε₂, smoothed by 0.1 eV, has a peak of 22 at 2.8 eV.", "Light of 589 nm lies above the direct gap, so the index there is the real part of a complex one, which we haven't tested and which can change fast with the wavelength. The mean index doesn't rise from 656 nm to 486, where it is 4.93 and 4.20, so it has no Abbe number.", "Sunlight (AM1.5G) offers 61.1 mA/cm² above the band gap of 0.66 eV, of which a film 500 nm thick on a mirror, with no reflection at its front, absorbs 42.6 by direct transitions. With only the radiative loss of a perfect absorber with that gap, a film's efficiency would be 14.8%. With so indirect a gap a real film also absorbs with a phonon's help, as silicon does, and could be far more efficient.", "Spin–orbit coupling, which is left out, narrows the least direct gap by 0.18 eV, and may move the onsets by as much.", "The onsets share the error of HSE06's gap. In our tests on 27 semiconductors to which it gave under 1 eV, HSE06 missed the measured gap by 0.2 eV on average."]}, "run_times": {"this_property": ["HSE06 single point with band energies (12 atoms, 40 k-points, bands at 10 k-points): 36 s on 16 vCPUs (Intel Xeon).", "r²SCAN+rVV10 single point with independent-particle optics (12 atoms, 96 k-points, 48-point k-mesh for the optics, 150 bands, k·p interpolation between the k-points): 40 s on 16 vCPUs (Intel Xeon).", "r²SCAN+rVV10 single point with independent-particle optics (12 atoms, 96 k-points, 1 k-point for the optics, 20 empty bands): 23 s on 16 vCPUs (Intel Xeon).", "Together these used 26 vCPU-minutes."]}}